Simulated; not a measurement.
{"material": "amorphous SiO₂/largely crystalline HfO₂ with an oxide layer of 50% Lu and 50% Nd", "family": "dipole layers between amorphous silica and largely crystalline hafnia", "design": {"dopant": "Lu", "codopant": "Nd", "share": 50}, "added_cations_1e14_per_cm2": {"Lu": 3.63, "Nd": 3.63}, "method": "Learned potentials made this structure. NEP89 quenched the two films, and PET-MAD relaxed them, and then, with every mass set to 25 u, melted the middle of the stack at 5000 K, held it at 3200 K for 4.5 ps, cooled it to 1400 K in 9 ps and then to 100 K, and relaxed it. r²SCAN in our DFT code at 500 eV (PAW, Γ point, dipole correction) then relaxed it for up to 12 steps, towards 0.12 eV/Å. Atoms tagged 0 stayed where the potentials put them, and those tagged 2 moved as one body. The undoped stacks' and crystalline oxides' values were calculated beforehand in our DFT code, with the same PAW files. A threshold shift is the vacuum step of a blank, which is the same stack with a layer of HfO₂, less this stack's. The learned potential is poor for open 4f shells, so it melted La in place of Nd, and only the DFT relaxation tells the two apart. There Nd is trivalent, with its 4f electrons held in the core, so their levels are left out of the gap.", "check_against_measurements": "This method missed its check: for six elements, differences between mean shifts were 0.32 V off, where 0.25 was allowed and predicting no change gives 0.44. That supports a large change's direction, and not its size. The other quantities are unchecked. No measured shift was compared for Lu. No measured shift was compared for Nd.", "limits": "There is no silicon channel, gate metal or fixed charge, and the layer was put at the interface by hand. The potentials have no explicit long-range electrostatics. PET-MAD's energies favour large dipoles more than r²SCAN's do, so it probably exaggerates differences between layers. The slab's free faces can set its gap. The melt's height is fixed by an assumed volume for each oxide, which the added thickness mostly repeats.", "note": "This is one small glass. Its step scatters from glass to glass by 0.6 to 1.2 V, depending on the layer, so only the mean of many is a prediction. A state's shares are as our DFT code divides it among the atoms, and another division would give other shares.", "caution": "Some of these results are doubtful; see the notes after them.", "zero_of_the_shifts": "The blank only adds HfO₂ to HfO₂, which should shift nothing, yet its vacuum step lies 0.26 ± 0.05 V from that of the stack with no layer, for an unknown cause. So the zero of these shifts is unsure by about that much, and those from the blank were mostly more negative than the measured ones.", "threshold_shift_of_all_cells_V": {"mean": -0.295, "standard_error": 0.064, "cells": 128, "mean_from_the_stack_with_no_layer": -0.03}, "r2SCAN": {"vacuum_step_hafnia_less_silica_eV": -0.6, "slab_gap_eV": 4.442, "highest_filled_state_shares": {"O": 0.95, "Si": 0.0, "Hf": 0.04, "Nd": 0.0, "Lu": 0.0}, "lowest_empty_state_shares": {"O": 0.65, "Si": 0.22, "Hf": 0.03, "Nd": 0.09, "Lu": 0.01}, "threshold_shift_V": -0.815, "largest_force_left_eV_per_angstrom": 0.111, "dopants": {"Lu": {"effective_coordination_number": 6.14, "oxygen_bond_angstrom": 2.266, "share_of_its_oxygens_on_Si": 0.42, "share_of_its_oxygens_on_Hf": 0.79}, "Nd": {"effective_coordination_number": 4.43, "oxygen_bond_angstrom": 2.341, "share_of_its_oxygens_on_Si": 0.64, "share_of_its_oxygens_on_Hf": 0.43}}, "Si_O_Si_bridges": 40, "oxygens_on_one_Si": 16, "O_O_bonds": 0}, "structure_from_the_learned_potentials": {"cell_angstrom": [10.5, 10.5, 29.0], "elements": "O O O O O Si Si O Si Si Si O Si Si O O O Si O Si Si O O Si Si Si O O O O O Si O O O O O O O O Si O O O Si O O O O O O O O Si O O O Si Si O Si Si Si O Si O Si O O O O O Hf O O O Hf O Hf O O O O O O O Hf O O O Hf Hf O O O O Hf O O O O O O Hf Hf O Hf O Hf O O Hf O O Hf Hf O O Hf O Hf O Hf O Hf O Hf O O Hf O Hf O O Hf O O O O O O O Hf Hf O Nd O Lu O O O Nd O O O Lu Nd Nd O O O O Lu Lu", "tags": "10101100000011110010110100110001001100111010000101011100101101001011011021122222121211221221222121211111111222211122211221121112221212122121121111111111111111111111", "positions_angstrom": [[8.376, 7.95, 11.409], [6.463, 9.793, 5.22], [7.629, 4.948, 12.652], [7.145, 3.904, 5.601], [6.434, 5.222, 15.474], [9.538, 0.745, 9.024], [5.062, 9.721, 6.058], [4.737, 3.018, 6.144], [2.286, 0.317, 6.138], [1.471, 7.931, 7.407], [6.609, 5.971, 8.493], [3.157, 4.156, 7.874], [1.821, 6.792, 11.489], [9.539, 7.775, 12.571], [1.284, 8.303, 8.938], [5.168, 3.101, 13.138], [5.326, 6.929, 8.119], [5.747, 4.28, 6.336], [8.918, 7.291, 14.01], [3.699, 2.698, 7.334], [1.497, 9.494, 10.017], [4.565, 1.516, 11.066], [3.79, 0.089, 5.502], [5.771, 2.173, 11.955], [8.681, 3.822, 6.169], [6.807, 9.943, 8.487], [10.468, 10.235, 9.963], [5.843, 7.503, 12.086], [4.597, 8.189, 5.948], [6.177, 4.528, 7.887], [0.676, 4.201, 8.513], [3.519, 1.635, 9.858], [8.748, 3.639, 7.789], [8.982, 10.395, 5.281], [0.26, 6.698, 12.11], [6.794, 6.243, 10.06], [1.889, 9.407, 6.849], [8.011, 6.479, 7.772], [9.852, 2.175, 9.697], [7.9, 0.526, 9.166], [2.153, 4.33, 9.218], [4.516, 2.015, 8.553], [10.16, 9.23, 12.781], [9.978, 0.842, 7.497], [9.97, 1.032, 5.881], [5.452, 10.163, 7.597], [8.366, 7.775, 5.458], [2.526, 2.948, 10.055], [2.732, 6.909, 7.154], [2.585, 0.237, 9.81], [0.962, 0.732, 5.274], [1.649, 2.264, 19.409], [5.012, 2.958, 16.063], [3.003, 0.547, 16.633], [9.45, 2.54, 5.522], [2.49, 1.681, 7.011], [9.244, 2.923, 12.357], [7.912, 9.303, 5.799], [6.841, 7.703, 10.863], [6.53, 8.946, 9.776], [9.066, 6.73, 6.513], [8.185, 3.897, 11.584], [4.341, 6.862, 6.809], [4.889, 5.607, 5.904], [6.474, 3.75, 16.106], [9.337, 5.275, 5.831], [9.716, 3.684, 9.075], [6.844, 7.648, 16.872], [0.046, 7.358, 6.843], [2.117, 5.673, 10.216], [8.987, 4.501, 10.263], [7.828, 9.237, 7.433], [9.581, 9.452, 22.24], [6.856, 9.392, 19.319], [1.378, 7.618, 17.954], [0.194, 0.703, 21.96], [6.912, 7.702, 23.331], [5.761, 2.452, 23.77], [4.322, 2.45, 22.251], [2.953, 9.444, 23.713], [9.334, 9.432, 20.078], [0.509, 5.953, 23.776], [4.025, 5.947, 20.085], [5.762, 5.956, 23.77], [1.44, 4.475, 14.924], [9.363, 2.459, 20.062], [6.913, 4.203, 23.336], [2.952, 5.947, 23.724], [6.805, 6.049, 19.364], [0.194, 4.201, 21.964], [9.578, 2.453, 22.243], [2.916, 7.702, 19.543], [2.916, 0.701, 21.765], [5.441, 4.2, 21.954], [2.953, 2.443, 23.729], [1.541, 5.902, 19.802], [9.58, 5.953, 22.239], [9.577, 0.671, 18.21], [0.509, 2.45, 23.78], [1.422, 4.274, 17.793], [9.308, 5.978, 20.123], [7.426, 2.639, 15.411], [1.535, 9.485, 19.766], [2.808, 0.564, 19.734], [2.869, 3.931, 16.286], [9.344, 4.306, 18.25], [8.618, 0.754, 16.164], [5.443, 7.699, 21.945], [4.324, 5.949, 22.25], [2.919, 7.688, 21.764], [8.2, 2.456, 23.708], [0.096, 5.985, 18.371], [3.999, 4.221, 18.071], [6.874, 2.501, 19.913], [1.661, 7.698, 23.35], [1.66, 4.198, 23.356], [8.169, 4.202, 21.751], [4.271, 7.86, 18.024], [7.88, 4.279, 19.631], [8.169, 0.707, 21.751], [6.91, 0.703, 23.334], [6.916, 10.287, 15.547], [0.171, 9.31, 18.276], [8.2, 9.453, 23.701], [2.756, 4.267, 19.66], [1.7, 10.342, 17.265], [7.998, 0.702, 19.6], [2.917, 4.19, 21.772], [0.51, 9.45, 23.777], [4.326, 9.449, 22.242], [6.711, 4.019, 17.714], [1.662, 0.698, 23.352], [9.305, 1.12, 14.344], [0.197, 7.703, 21.956], [10.489, 2.623, 18.328], [5.761, 9.452, 23.764], [8.201, 5.956, 23.703], [4.03, 9.444, 20.17], [8.171, 7.7, 21.748], [6.974, 0.973, 17.801], [10.104, 6.199, 16.244], [5.439, 0.702, 21.949], [8.682, 7.606, 15.996], [7.914, 7.731, 19.697], [4.109, 10.352, 15.663], [9.668, 3.621, 14.561], [1.97, 8.448, 11.196], [5.736, 9.505, 17.37], [6.474, 0.917, 12.734], [4.04, 2.433, 20.153], [9.958, 2.391, 16.436], [8.85, 0.519, 12.305], [2.552, 1.976, 16.058], [2.793, 6.42, 12.725], [9.55, 9.374, 16.305], [5.378, 6.1, 17.602], [1.739, 6.679, 14.86], [5.448, 5.592, 13.272], [9.272, 7.661, 18.181], [3.652, 5.752, 15.739], [4.0, 0.71, 18.006], [6.913, 2.942, 11.062], [5.614, 1.224, 14.701], [5.354, 2.424, 18.452]]}, "structure_after_r2SCAN": {"cell_angstrom": [10.5, 10.5, 29.0], "elements": "O O O O O Si Si O Si Si Si O Si Si O O O Si O Si Si O O Si Si Si O O O O O Si O O O O O O O O Si O O O Si O O O O O O O O Si O O O Si Si O Si Si Si O Si O Si O O O O O Hf O O O Hf O Hf O O O O O O O Hf O O O Hf Hf O O O O Hf O O O O O O Hf Hf O Hf O Hf O O Hf O O Hf Hf O O Hf O Hf O Hf O Hf O Hf O O Hf O Hf O O Hf O O O O O O O Hf Hf O Nd O Lu O O O Nd O O O Lu Nd Nd O O O O Lu Lu", "tags": "10101100000011110010110100110001001100111010000101011100101101001011011021122222121211221221222121211111111222211122211221121112221212122121121111111111111111111111", "positions_angstrom": [[8.492, 7.912, 11.212], [6.463, 9.793, 5.22], [7.688, 5.067, 12.591], [7.145, 3.904, 5.601], [6.643, 5.382, 15.309], [9.529, 0.769, 9.012], [5.062, 9.721, 6.058], [4.737, 3.018, 6.144], [2.286, 0.317, 6.138], [1.471, 7.931, 7.407], [6.609, 5.971, 8.493], [3.157, 4.156, 7.874], [1.934, 6.836, 11.387], [9.646, 7.865, 12.383], [1.24, 8.338, 8.925], [5.282, 3.22, 13.018], [5.326, 6.929, 8.119], [5.747, 4.28, 6.336], [9.021, 7.445, 13.824], [3.699, 2.698, 7.334], [1.512, 9.529, 10.001], [4.6, 1.59, 11.046], [3.79, 0.089, 5.502], [5.854, 2.313, 11.811], [8.681, 3.822, 6.169], [6.807, 9.943, 8.487], [10.494, 10.296, 9.937], [5.974, 7.605, 12.112], [4.597, 8.189, 5.948], [6.177, 4.528, 7.887], [0.676, 4.201, 8.513], [3.528, 1.662, 9.861], [8.748, 3.639, 7.789], [8.982, 10.395, 5.281], [0.39, 6.764, 12.036], [6.762, 6.241, 10.06], [1.889, 9.407, 6.849], [8.011, 6.479, 7.772], [9.816, 2.204, 9.692], [7.895, 0.539, 9.155], [2.158, 4.335, 9.197], [4.516, 2.015, 8.553], [10.254, 9.332, 12.502], [9.978, 0.842, 7.497], [9.97, 1.032, 5.881], [5.452, 10.163, 7.597], [8.366, 7.775, 5.458], [2.525, 2.967, 10.053], [2.732, 6.909, 7.154], [2.602, 0.271, 9.798], [0.962, 0.732, 5.274], [1.926, 2.406, 19.133], [5.31, 3.068, 15.851], [3.288, 0.665, 16.395], [9.45, 2.54, 5.522], [2.49, 1.681, 7.011], [9.26, 3.025, 12.21], [7.912, 9.303, 5.799], [6.908, 7.713, 10.837], [6.538, 8.94, 9.752], [9.066, 6.73, 6.513], [8.194, 4.034, 11.498], [4.341, 6.862, 6.809], [4.889, 5.607, 5.904], [6.752, 3.891, 15.884], [9.337, 5.275, 5.831], [9.717, 3.717, 9.066], [7.119, 7.787, 16.717], [0.046, 7.358, 6.843], [2.165, 5.707, 10.129], [9.033, 4.628, 10.198], [7.828, 9.237, 7.433], [9.847, 9.597, 21.958], [7.128, 9.534, 19.078], [1.652, 7.759, 17.672], [0.46, 0.847, 21.679], [7.178, 7.847, 23.049], [6.027, 2.597, 23.488], [4.587, 2.595, 21.969], [3.219, 9.589, 23.431], [9.603, 9.559, 19.803], [0.775, 6.098, 23.494], [4.308, 6.093, 19.774], [6.027, 6.1, 23.488], [1.636, 4.502, 14.688], [9.638, 2.61, 19.788], [7.179, 4.348, 23.054], [3.218, 6.092, 23.442], [7.085, 6.173, 19.133], [0.46, 4.345, 21.682], [9.844, 2.597, 21.961], [3.178, 7.844, 19.262], [3.182, 0.846, 21.483], [5.707, 4.345, 21.672], [3.218, 2.588, 23.447], [1.815, 6.035, 19.529], [9.846, 6.097, 21.957], [9.845, 0.802, 17.959], [0.775, 2.594, 23.498], [1.703, 4.409, 17.519], [9.586, 6.123, 19.848], [7.721, 2.814, 15.164], [1.788, 9.606, 19.528], [3.055, 0.687, 19.457], [3.123, 4.02, 16.009], [9.63, 4.446, 17.979], [8.922, 0.864, 15.929], [5.708, 7.843, 21.663], [4.59, 6.093, 21.968], [3.185, 7.833, 21.483], [8.466, 2.601, 23.426], [0.372, 6.115, 18.113], [4.269, 4.352, 17.786], [7.153, 2.625, 19.671], [1.927, 7.842, 23.068], [1.925, 4.342, 23.074], [8.435, 4.347, 21.469], [4.524, 7.997, 17.742], [8.169, 4.4, 19.368], [8.435, 0.851, 21.469], [7.176, 0.848, 23.052], [7.222, 10.402, 15.284], [0.431, 9.441, 18.038], [8.466, 9.598, 23.419], [3.03, 4.395, 19.379], [1.983, 10.514, 17.081], [8.257, 0.837, 19.333], [3.182, 4.335, 21.49], [0.776, 9.595, 23.495], [4.592, 9.594, 21.96], [7.012, 4.14, 17.487], [1.927, 0.843, 23.07], [9.629, 1.251, 14.126], [0.463, 7.848, 21.674], [10.764, 2.762, 18.067], [6.027, 9.597, 23.482], [8.467, 6.101, 23.421], [4.297, 9.59, 19.877], [8.437, 7.845, 21.466], [7.235, 1.099, 17.536], [10.368, 6.345, 15.96], [5.705, 0.847, 21.667], [8.922, 7.75, 15.784], [8.179, 7.861, 19.424], [4.393, 10.428, 15.456], [9.904, 3.691, 14.33], [2.102, 8.484, 11.118], [6.003, 9.628, 17.132], [6.661, 1.075, 12.525], [4.304, 2.586, 19.882], [10.239, 2.507, 16.194], [8.978, 0.674, 12.155], [2.853, 2.068, 15.749], [2.952, 6.457, 12.576], [9.848, 9.497, 16.056], [5.648, 6.222, 17.428], [1.921, 6.703, 14.666], [5.514, 5.686, 13.239], [9.554, 7.785, 17.919], [3.905, 5.807, 15.38], [4.28, 0.864, 17.751], [6.922, 3.135, 10.884], [5.862, 1.335, 14.522], [5.632, 2.555, 18.204]]}, "notes_on_the_results": {"known_limit": "Where our DFT code holds a lanthanide's 4f shell in the core, it uses pslibrary's PAW files with an added f projector. That projector was set by agreement with VASP, so a repeat in VASP isn't wholly independent. "}, "run_times": ["melt and quench of 2 cells with the learned potential PET-MAD, 64 runs (164 atoms): 2,451 to 6,297 s each on 4 vCPUs (AMD EPYC, Intel Xeon).", "r²SCAN relaxation in our DFT code, 128 runs (164 atoms): 128 to 1,250 s each on 16 vCPUs (AMD EPYC, Intel Xeon).", "HSE06 single point in our DFT code, 4 runs (164 atoms): 422 to 1,020 s each on 16 vCPUs (AMD EPYC, Intel Xeon)."]}